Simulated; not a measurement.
{"subject": "Segregation of Cu in place of W to the (103)[010] symmetric tilt boundary of WSi2 (C11b)", "series": ["Guests in place of W at the (103)[010] symmetric tilt boundary of WSi2 (C11b), in which the guest changes", "Cu in place of W at the grain boundaries of WSi2 (C11b), in which the boundary changes"], "method": "Plane-wave PAW r²SCAN, at a cutoff of 450 eV, with no spin–orbit coupling, zero-point energy or entropy. The periodic cell has 210 sites and one guest for every 1.00 nm² of the boundary, 10.1 Å from its images. Its size is fixed, and its second boundary, whose atoms are held, is 14.2 Å away. The learned potential PET-MAD proposed forms at the boundary from 24 starts. r²SCAN relaxed 3 of those forms, mostly the likeliest to be lowest. The perfect crystal, in a cell of 81 sites, was searched likewise. Throughout, the perfect crystal included, the guest replaces one W atom. It may prefer another sort of site, which isn't compared here. A guest beside a vacancy wasn't tried, and a large one may lie lower there. Relaxations ran to 0.015 eV/Å, looser than the program's default, on 4 k-points with a Gaussian smearing of 0.25 eV. Each energy is a single point on 19 k-points, at a smearing of 0.15 eV, with a search for lower electronic states, extrapolated to no smearing. In those the program solves a few k-points and interpolates to the rest, which isn't its default, and the search's trials take a coarser mesh. The other cells' meshes are about as dense. The other methods are such single points on r²SCAN's lowest structures, scaled to their own volume of WSi2: PBEsol (360 eV, lengths × 0.9988) and RPBE (360 eV, lengths × 1.011). Neighbours are an element's atoms up to 1.25 times as far as its nearest. A segregation energy is a form's energy less that of the guest's lowest form in the perfect crystal, so a negative one means that the boundary binds it. The perfect crystal's lowest form was also relaxed in r²SCAN in a cell of 432 sites. That changes its lowest energy by -0.04 eV in r²SCAN, -0.03 eV in PBEsol and -0.04 eV in RPBE, and the segregation energies count from there. Whether the guest would dissolve or precipitate isn't tested.", "known_errors": "In our tests on 6 cases in conducting compounds, twice the area moved the lowest segregation energy by 0.03 eV on average (3% of the mean size, and at most 0.05 eV), and the change in the work of separation by 0.02 eV on average (2% of the mean size, and at most 0.03 eV). Harder searches on other potentials found a form over 0.05 eV lower, in the bulk or at the boundary, in 1 of 20 random cases, and on the faces in 1 of 20. The wider cells were of NiAl, RuAl and TiN, the searches were in those, ZrN and TaN, and neither had a silicide or an antisite. In MoSi2 and WSi2 a defect's energy can converge slowly with the cell's size. So a weak binding's sign may differ at a lower coverage. ", "lab_check": "Too few measurements could be compared to pass or fail our segregation energies in conducting compounds. Against the only one, a loosely measured free energy in NiAl, r²SCAN bound the guest too strongly, by 438% of the measured size.", "clean_boundary": {"method": "r²SCAN", "crystal": "C11b", "disorientation_deg": 78.16, "energy_J_m2": 0.89, "excess_volume_A": 0.03, "work_of_separation_J_m2": 4.23, "roomiest_hole_radius_A": 1.75, "roomiest_hole_radius_in_the_bulk_A": 1.74, "repeat_in_coincidence_cells": 1, "found_by": "A search of 1,704 trials on interatomic potentials, ranked by the learned PET-MAD, varied the grains' slide, the boundary's number of atoms and its repeat, at the crystal's composition. r²SCAN relaxed the lowest candidates, and this is the lowest of those that ended soundly, or the simplest that ties with it."}, "in_the_perfect_crystal": [{"form": "in place of W", "r²SCAN": {"site_without_the_guest": {"neighbours": "10 Si at a mean 2.61 Å and 4 W at a mean 3.21 Å", "Voronoi_volume_A3": 13.4}, "guest_to_neighbours_A": {"Si": [2.62, 2.62, 2.62, 2.62, 2.62, 2.62, 2.62, 2.62, 2.63, 2.63], "W": [3.23, 3.23, 3.24, 3.24]}, "guest_Voronoi_volume_A3": 13.5, "largest_move_of_the_host_A": 0.02, "guest_Bader_charge_e": 0.06}}], "at_the_boundary": [{"form": "in place of W, 2.0 Å from the plane", "such_places_per_nm2": 10.05, "r²SCAN": {"site_without_the_guest": {"neighbours": "10 Si at a mean 2.62 Å and 4 W at a mean 3.21 Å", "Voronoi_volume_A3": 13.5}, "guest_off_that_site_A": 0.31, "guest_to_neighbours_A": {"Si": [2.42, 2.42, 2.49, 2.54, 2.54, 2.67, 2.67, 2.82, 2.92, 2.92], "W": [2.96, 3.2, 3.21, 3.53]}, "guest_Voronoi_volume_A3": 13.5, "largest_move_of_the_host_A": 0.12, "guest_Bader_charge_e": -0.04, "segregation_energy_eV": -0.84}}, {"form": "in place of W, on the plane", "such_places_per_nm2": 5.02, "r²SCAN": {"site_without_the_guest": {"neighbours": "10 Si at a mean 2.61 Å and 4 W at a mean 3.22 Å", "Voronoi_volume_A3": 13.3}, "guest_off_that_site_A": 0.33, "guest_to_neighbours_A": {"Si": [2.45, 2.45, 2.45, 2.45, 2.69, 2.69, 2.7, 2.7, 2.71, 2.71], "W": [3.2, 3.2, 3.53, 3.53]}, "guest_Voronoi_volume_A3": 13.2, "largest_move_of_the_host_A": 0.18, "guest_Bader_charge_e": -0.08, "segregation_energy_eV": 0.18}}], "lowest_form": {"segregation_energy_eV": {"r²SCAN": -0.84, "PBEsol": -0.78, "RPBE": -0.76}, "agreement": "The methods agree on the sign. In r²SCAN, PBEsol and RPBE the boundary binds the guest. They span 0.08 eV, or 10% of the largest."}, "cohesion": {"method": "The cell is parted at the weakest cut that was found for the clean boundary (others may be as weak) by 13 Å of vacuum, with a dipole correction, and relaxed. The change in the work of separation is the guest's energy on the faces less that in its lowest form at the boundary (Rice and Wang's measure), so a positive one strengthens it and a negative one embrittles it. This is ideal brittle parting, with no plasticity, and it matters only as far as the guest gathers there. r²SCAN relaxed 1 of the potential's forms on the faces.", "lab_check": "Too few measurements could be compared to pass or fail our changes to cohesion in conducting compounds. r²SCAN had the right sign for 0 of 2 guests that mechanical tests find to strengthen NiAl's boundaries, or for 2 of 2 with the guest left where the cut finds it. No other compound was checked.", "with_the_guest_in_its_lowest_form_on_or_just_under_either_face": {"form": "in place of W, 0.4 Å beneath the outermost plane of a face that ends in Si and W, though open to the vacuum", "r²SCAN": {"site_without_the_guest": {"neighbours": "7 Si at a mean 2.54 Å and 3 W at a mean 3.19 Å"}, "guest_to_neighbours_A": {"Si": [2.4, 2.4, 2.41, 2.67, 2.68, 2.76, 2.77], "W": [2.96, 3.22, 3.22]}, "largest_move_of_the_host_A": 0.21, "guest_Bader_charge_e": -0.07, "change_in_work_function_eV": 0.0, "segregation_energy_eV": -3.22}, "change_in_work_of_separation_eV_per_guest": {"r²SCAN": -2.38, "PBEsol": -2.21, "RPBE": -2.13}, "at_this_coverage": {"r²SCAN": {"J_m2": -0.38, "percent_of_the_clean_work": -9.1}}, "agreement": "The methods agree on the sign. In r²SCAN, PBEsol and RPBE it lowers the work of separation of the boundary. They span 0.25 eV, or 11% of the largest."}, "with_the_guest_left_where_that_cut_finds_it": "the same form"}, "structure": {"about": "The lowest form at the boundary, relaxed in r²SCAN, in Å, from the guest outwards. The boundary is normal to z.", "cell": [[8.029, -6.199, 0.0], [8.029, 6.199, 0.0], [0.0, 0.0, 28.349]], "atoms": "Cu 0.00 0.00 0.00; Si -1.64 0.36 -1.74; Si 1.65 0.36 -1.74; Si 0.00 -1.76 -1.76; Si -1.58 1.96 0.31; Si 1.59 1.96 0.31; Si -1.57 -2.13 0.34; Si 1.58 -2.13 0.34; Si 0.00 1.61 2.31; Si -1.65 -0.57 2.34; Si 1.65 -0.57 2.34; W 0.00 2.40 -1.73; W -3.19 -0.09 0.31; W 3.19 -0.09 0.31; W 0.00 -2.63 2.35; Si 0.00 0.76 -3.75; Si -3.21 -1.74 -1.72; Si 3.21 -1.74 -1.72; Si 0.00 4.06 0.30; W 0.00 -0.08 4.25; Si 0.00 -4.24 0.32; W -1.60 -1.30 -3.74; W 1.60 -1.30 -3.74; Si -3.21 1.56 2.35; Si 3.22 1.56 2.35; W -3.22 2.40 -1.72; W 3.22 2.40 -1.72; W -1.59 -3.79 -1.71; W 1.60 -3.79 -1.71; W -1.60 3.63 2.33; W 1.60 3.63 2.33; W -3.22 -2.59 2.34; W 3.23 -2.59 2.34; Si -1.61 2.83 -3.74; Si 1.61 2.83 -3.74; Si -3.22 0.75 -3.76; Si 3.22 0.75 -3.76; Si 0.00 -3.37 -3.73; Si -1.60 1.97 4.36; Si 1.61 1.97 4.36; Si -1.61 4.45 -1.73; Si 1.62 4.45 -1.73; Si -1.61 -2.17 4.36; Si 1.62 -2.17 4.36; Si -4.82 0.35 -1.73; Si 4.83 0.35 -1.73; Si -4.82 1.98 0.31; Si 4.83 1.98 0.31; Si -4.82 -2.16 0.31; Si 4.82 -2.16 0.31; Si -4.81 -0.56 2.34; Si 4.82 -0.56 2.34; Si -1.61 -4.65 2.33; Si 1.61 -4.65 2.33; W -3.21 -0.10 4.40; W 3.21 -0.10 4.40; Si 0.00 -0.87 -5.76; Si 0.00 4.04 4.36; Si -3.21 -3.37 -3.73; Si 3.21 -3.37 -3.73; Si 0.00 -4.25 4.36; W -1.61 1.19 -5.77; W 1.61 1.19 -5.77; Si 0.00 -5.86 -1.72; Si 0.00 5.66 2.33; W 0.00 4.89 -3.74; W -4.81 -1.31 -3.75; W 4.82 -1.31 -3.75; W -6.40 -0.09 0.28; W 6.40 -0.09 0.28; Si -1.61 0.33 6.38; Si 1.61 0.33 6.38; Si 0.00 -1.75 6.39; Si 0.00 3.25 -5.78; Si -3.21 -0.87 -5.76; Si 3.21 -0.87 -5.76; Si -1.60 -2.95 -5.78; Si 1.61 -2.95 -5.78; Si -4.81 1.95 4.37; Si 4.82 1.95 4.37; W 0.00 2.38 6.38; Si -4.82 -2.16 4.37; Si 4.82 -2.16 4.37; Si -3.21 3.25 -5.78; Si 3.22 3.25 -5.78; Si -3.21 -1.75 6.40; Si 3.22 -1.75 6.40; Si -6.42 0.75 -3.75; Si 6.43 0.75 -3.75; W -3.21 2.39 6.39; W 3.21 2.39 6.39; W -1.60 -3.81 6.39; W -4.82 1.19 -5.76; W 1.61 -3.81 6.39; W 4.82 1.19 -5.76; W 0.00 -5.01 -5.76; W -6.42 -0.10 4.38; W 6.43 -0.10 4.38; Si 0.00 1.62 -7.78; Si -1.60 4.45 6.40; Si 1.61 4.45 6.40; Si -1.60 -0.46 -7.80; Si 1.61 -0.46 -7.80; Si -4.82 0.33 6.39; Si 4.82 0.33 6.39; W 0.00 -2.52 -7.79; Si 0.00 0.74 8.42; Si -3.21 1.62 -7.78; Si 3.21 1.62 -7.78; W -1.60 -1.31 8.40; W 1.60 -1.31 8.40; Si -6.42 -0.87 -5.76; Si 6.43 -0.87 -5.76; Si 0.00 -5.87 6.39; W -1.60 3.68 -7.79; W 1.61 3.68 -7.79; W -3.21 -2.52 -7.79; W 3.21 -2.52 -7.79; Si -1.60 2.82 8.40; Si 1.61 2.82 8.40; Si -3.21 0.74 8.42; Si 3.21 0.74 8.42; Si 0.00 -3.38 8.40; Si -1.60 -4.58 -7.78; Si 1.61 -4.58 -7.78; Si -4.82 -0.46 -7.79; Si 4.82 -0.46 -7.79; Si -3.21 -3.38 8.40; Si 3.21 -3.38 8.40; Si 0.00 5.74 -7.79; W 0.00 4.88 8.41; W -4.82 -1.32 8.41; W 4.82 -1.32 8.41; W 0.00 -0.04 -9.80; Si -1.60 2.02 -9.82; Si 1.61 2.02 -9.82; Si -1.60 -2.09 -9.82; Si 1.61 -2.09 -9.82; W -3.21 -0.04 -9.80; W 3.21 -0.04 -9.80; Si 0.00 -0.88 10.42; Si -6.42 0.74 8.42; W -1.60 1.18 10.43; W 1.61 1.18 10.43; Si 6.43 0.74 8.42; Si 0.00 4.11 -9.82; Si 0.00 -4.17 -9.82; Si 0.00 3.24 10.44; Si -3.21 -0.88 10.42; Si 3.21 -0.88 10.42; Si -1.60 -2.96 10.44; Si 1.61 -2.96 10.44; Si -4.82 2.02 -9.82; Si 4.82 2.02 -9.82; Si -4.82 -2.09 -9.82; Si 4.82 -2.09 -9.82; Si -3.21 3.24 10.44; Si 3.21 3.24 10.44; W -4.82 1.18 10.43; W 4.82 1.18 10.43; W 0.00 -5.02 10.43; W -6.42 -0.04 -9.80; W 6.43 -0.04 -9.80; Si -1.60 0.43 -11.84; Si 1.61 0.43 -11.84; Si 0.00 -1.70 -11.84; W 0.00 2.45 -11.84; Si -6.42 -0.88 10.42; Si 6.43 -0.88 10.42; Si -3.21 -1.70 -11.84; Si 3.21 -1.70 -11.84; W -3.21 2.45 -11.84; W 3.21 2.45 -11.84; W -1.60 -3.75 -11.84; W 1.61 -3.75 -11.84; Si 0.00 1.61 12.44; Si -1.60 -0.47 12.46; Si 1.61 -0.47 12.46; W 0.00 -2.53 12.45; Si -1.60 4.49 -11.84; Si 1.61 4.49 -11.84; Si -4.81 0.43 -11.84; Si 4.82 0.43 -11.84; Si -3.21 1.61 12.44; Si 3.21 1.61 12.44; W -1.60 3.67 12.45; W 1.61 3.67 12.45; W -3.21 -2.53 12.45; W 3.21 -2.53 12.45; Si 0.00 -5.77 -11.84; Si -1.60 -4.59 12.44; Si 1.61 -4.59 12.44; Si -4.81 -0.47 12.46; Si 4.82 -0.47 12.46; Si 0.00 5.73 12.46; W 0.00 -0.04 -13.89; Si -1.60 2.02 -13.87; Si 1.61 2.02 -13.87; Si -1.60 -2.10 -13.87; Si 1.61 -2.10 -13.87; W -3.21 -0.04 -13.89; W 3.21 -0.04 -13.89; Si 0.00 4.10 -13.87; Si 0.00 -4.18 -13.87; Si -4.82 2.02 -13.87; Si 4.82 2.02 -13.87; Si -4.81 -2.10 -13.87; Si 4.82 -2.10 -13.87; W -6.42 -0.04 -13.89; W 6.42 -0.04 -13.89"}, "run_times": ["relaxations with the learned potential PET-MAD, which propose the guest's sites, 3 runs (81 to 210 atoms): 75 to 191 s each on 16 vCPUs (AMD EPYC, Intel Xeon).", "r²SCAN relaxation, 8 runs (81 to 210 atoms): 51 to 863 s each on 8 vCPUs (AMD EPYC, Intel Xeon).", "r²SCAN single point, with a search for lower electronic states, in the DFT code, 4 runs (81 atoms): 228 to 267 s each on 8 vCPUs (AMD EPYC).", "PBEsol stresses of the perfect crystal, for its lattice, in the DFT code (3 atoms): 22 s on 16 vCPUs (AMD EPYC).", "PBEsol single point, with a search for lower electronic states, in the DFT code, 4 runs (81 atoms): 102 to 170 s each on 8 vCPUs (AMD EPYC).", "RPBE stresses of the perfect crystal, for its lattice, in the DFT code (3 atoms): 25 s on 16 vCPUs (AMD EPYC).", "RPBE single point, with a search for lower electronic states, in the DFT code, 4 runs (81 atoms): 116 to 337 s each on 8 vCPUs (AMD EPYC, Intel Xeon, Intel Xeon Platinum 8259CL).", "r²SCAN single point, with a search for lower electronic states, in the DFT code, 3 runs (210 atoms): 818 to 2,196 s each on 16 vCPUs (AMD EPYC, Intel Xeon).", "PBEsol single point, with a search for lower electronic states, in the DFT code, 6 runs (210 to 432 atoms): 22 to 46 s each on one H100.", "RPBE single point, with a search for lower electronic states, in the DFT code, 6 runs (210 to 432 atoms): 23 to 47 s each on one H100.", "r²SCAN relaxation, 4 runs (210 to 432 atoms): 13 to 24 s each on one H100.", "r²SCAN single point, with a search for lower electronic states, in the DFT code, 4 runs (210 to 432 atoms): 56 to 64 s each on one H100."]}